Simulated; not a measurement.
{"material": "amorphous Si₅₁H₄₉ at 1.760 g/cm³", "family": "covalent amorphous films", "design": {"base": "Si", "second": "H", "second_percent": 49, "third": null, "third_percent": 0, "fourth": null, "fourth_percent": 0, "packing": 87}, "nominal_atomic_percent": {"H": 49.0, "Si": 51.0}, "method": "One cell of this glass, which learned potentials quenched from the melt and DFT then relaxed. One cell's values scatter about the glass's. Springs hindered gas molecules from forming while it was hot, and where there is Si they also hinder any O from bonding to C or H. The density is an input. So fast a quench leaves far more dangling bonds than a real film has, and the composition may really crystallise or unmix. VASP then calculated the cells in r²SCAN+rVV10 at one k-point, without spin. A cell counts as relaxed if no force is over 0.15 eV/Å. A learned potential proposes how the ions follow a strain or a field, and directions in which it slides are pinned. That can leave one cell's modulus a fifth too high. The moduli are Voigt's averages, an upper bound. Neighbours are counted within 0.4 Å of the sum of their covalent radii but not across four-membered rings, and their means are over the atoms other than hydrogen. The mean bond length averages each kind of bond's median, and leaves out bonds to hydrogen. The formation energy is from the elements' crystals and molecules, whose runs had their own cutoff and k-meshes, with no correction. The electrons' responses are plain r²SCAN's. The spectrum is of independent electrons on a finer mesh, with the empty bands raised by HSE06's shift. The index is at 633 nm, from ε∞ in a finite field, with that spectrum's dispersion. A defect's absorption can pull a cell's index below √ε∞.", "check_against_measurements": {"summary": "Against measurements on deposited films, at their measured densities, this method's mean error, and its root-mean-square error in a change, were: Young's modulus 15% high and 31% (9 cases, and 4 with no value); index 31% high and 76% (10 cases, and 7 with no value); dielectric constant κ 4% low and 23% (13 cases, and 1 with no value). Over amorphous materials of all sorts, they were 1% high and 2% for 50 bond lengths, and 1% high and 13% for 53 coordination numbers. The index did no better than predicting no change. No formation energy or thermal conductivity was compared.", "properties": {"Young's modulus": {"bar": "missed, with an error in a change of 31%, against a bar of 22% and 143% for predicting no change", "least_change_taken_as_resolved": "37%"}, "dielectric constant κ": {"bar": "missed, with an error in a change of 23%, against a bar of 15% and 40% for predicting no change", "least_change_taken_as_resolved": "27%"}, "mean bond length": {"bar": "missed, with an error in a change of 2.7% among films, against a bar of 2% and 22% for predicting no change", "least_change_taken_as_resolved": "4%"}, "mean coordination number": {"bar": "missed, with an error in a change of 13% (15% among films), against a bar of 10% and 69% for predicting no change", "least_change_taken_as_resolved": "17%"}}, "failed": {"refractive index": "an error in a change of 76%, against a bar of 3.5% and 18% for predicting no change"}}, "atoms_in_the_cell": {"H": 74, "Si": 77}, "density_g_per_cm3": 1.76, "youngs_modulus_gpa": 45.228, "mean_coordination": 4.0, "mean_bond_length_angstrom": 2.338, "formation_energy_ev_per_atom": 0.135, "pressure_gpa": 1.83, "bulk_modulus_gpa": 31.087, "shear_modulus_gpa": 17.983, "failures": [], "structure_from_the_learned_potential": {"cubic_cell_side_angstrom": 12.828, "positions_angstrom": {"H": [[3.823, 8.775, 8.199], [2.036, 0.003, 11.03], [3.54, 10.07, 0.405], [4.589, 0.519, 8.775], [5.006, 4.71, 2.83], [3.848, 9.855, 2.949], [12.137, 7.525, 1.456], [6.313, 7.529, 11.544], [12.035, 12.71, 3.103], [10.175, 4.635, 5.757], [4.577, 2.183, 7.881], [9.278, 2.985, 6.972], [1.051, 0.317, 6.007], [8.936, 2.252, 4.784], [4.106, 8.404, 4.271], [10.627, 11.746, 4.776], [1.339, 7.98, 6.225], [8.382, 1.149, 6.337], [9.195, 2.547, 11.06], [7.867, 0.125, 1.215], [9.301, 4.568, 2.593], [9.449, 7.24, 1.599], [12.064, 5.456, 0.815], [5.321, 8.971, 1.508], [7.211, 10.256, 3.394], [0.826, 5.905, 5.197], [9.511, 1.056, 0.041], [9.966, 5.246, 12.171], [12.781, 5.274, 2.958], [9.956, 11.912, 2.17], [10.503, 6.156, 9.217], [6.548, 7.976, 5.388], [7.304, 8.039, 0.851], [3.221, 2.332, 9.661], [6.289, 5.08, 0.735], [3.827, 2.835, 0.91], [10.972, 4.307, 10.59], [7.447, 6.079, 2.175], [10.184, 6.765, 3.493], [2.748, 10.538, 11.174], [9.743, 9.694, 2.94], [6.509, 1.357, 10.055], [7.186, 3.556, 2.819], [5.518, 2.335, 4.017], [1.593, 9.422, 4.792], [11.847, 5.836, 6.961], [2.609, 8.704, 10.383], [3.733, 10.027, 6.334], [0.746, 8.577, 12.542], [0.055, 11.636, 10.932], [5.18, 1.21, 12.123], [10.374, 3.217, 0.948], [2.443, 2.115, 7.375], [11.173, 9.43, 4.815], [7.917, 4.307, 5.122], [0.933, 12.391, 9.092], [5.229, 7.129, 9.159], [5.811, 11.807, 12.778], [6.435, 8.132, 2.924], [11.273, 7.656, 6.364], [0.143, 7.618, 3.626], [2.523, 4.38, 3.482], [11.344, 0.44, 1.133], [4.843, 2.903, 10.791], [7.544, 3.192, 12.818], [12.801, 10.922, 5.649], [1.639, 10.376, 7.646], [7.826, 3.542, 9.199], [2.226, 2.716, 12.027], [5.359, 2.562, 1.613], [12.444, 9.107, 7.423], [4.768, 8.956, 10.491], [9.917, 3.39, 9.202], [1.359, 10.96, 12.582]], "Si": [[4.125, 8.739, 0.671], [12.375, 3.87, 3.225], [3.191, 11.911, 10.887], [4.684, 7.614, 7.863], [6.397, 11.063, 9.413], [7.029, 0.933, 6.889], [0.357, 3.333, 5.346], [10.64, 11.842, 8.49], [12.188, 10.821, 9.912], [7.218, 0.408, 9.151], [2.454, 3.262, 0.579], [4.859, 7.853, 11.477], [3.455, 7.122, 3.898], [8.722, 5.942, 11.758], [4.449, 4.227, 5.792], [2.363, 5.533, 0.215], [6.491, 11.527, 3.684], [1.222, 11.773, 0.981], [0.93, 10.717, 4.532], [9.921, 1.323, 11.473], [0.111, 5.604, 12.454], [9.102, 7.139, 4.453], [9.571, 10.014, 7.5], [6.617, 4.263, 8.697], [4.217, 11.274, 3.153], [2.537, 1.333, 3.347], [3.966, 11.483, 6.549], [0.022, 7.737, 11.535], [10.238, 3.433, 2.41], [9.6, 9.77, 12.703], [10.445, 3.034, 7.874], [0.413, 8.12, 2.248], [12.223, 4.42, 7.2], [11.192, 0.201, 4.275], [2.371, 5.905, 9.21], [11.096, 9.161, 11.06], [9.457, 1.568, 3.576], [5.196, 5.577, 4.031], [4.244, 11.902, 8.853], [8.844, 5.273, 5.771], [6.676, 8.029, 6.874], [6.282, 2.389, 2.745], [2.04, 2.393, 8.777], [2.704, 12.221, 4.686], [12.358, 3.96, 10.953], [12.239, 1.658, 11.371], [6.229, 11.778, 5.981], [9.145, 12.46, 10.112], [4.659, 12.709, 12.515], [6.988, 4.502, 12.39], [7.586, 0.49, 2.629], [12.636, 1.123, 5.816], [7.061, 6.869, 3.368], [12.698, 0.801, 0.646], [9.114, 6.608, 9.52], [3.325, 12.71, 1.611], [2.581, 7.33, 1.74], [0.408, 0.925, 9.373], [3.721, 5.838, 11.109], [0.87, 2.348, 2.041], [5.403, 4.277, 10.722], [8.21, 10.443, 10.884], [7.273, 10.233, 7.396], [1.497, 7.964, 9.732], [10.459, 10.541, 1.946], [11.538, 1.019, 7.811], [12.812, 10.399, 2.408], [2.638, 3.352, 4.57], [1.944, 6.774, 5.622], [8.688, 7.733, 0.428], [3.406, 5.845, 7.145], [7.761, 6.06, 7.703], [9.384, 8.884, 9.544], [5.682, 2.817, 7.13], [0.792, 4.289, 9.046], [10.346, 8.65, 5.76], [0.618, 9.601, 8.394]]}}, "structure_relaxed_by_dft": {"cubic_cell_side_angstrom": 12.828, "positions_angstrom": {"H": [[3.809, 8.757, 8.184], [2.024, 0.033, 11.031], [3.531, 10.087, 0.383], [4.534, 0.52, 8.761], [4.999, 4.744, 2.815], [3.892, 9.844, 2.955], [12.156, 7.509, 1.42], [6.316, 7.492, 11.556], [12.03, 12.699, 3.11], [10.175, 4.652, 5.749], [4.616, 2.137, 7.861], [9.247, 3.002, 6.962], [1.03, 0.317, 6.046], [8.912, 2.276, 4.737], [4.087, 8.425, 4.309], [10.571, 11.782, 4.816], [1.312, 7.955, 6.24], [8.447, 1.099, 6.355], [9.221, 2.574, 11.039], [7.831, 0.107, 1.19], [9.294, 4.572, 2.529], [9.533, 7.17, 1.564], [12.046, 5.463, 0.802], [5.318, 8.954, 1.504], [7.218, 10.221, 3.414], [0.839, 5.854, 5.191], [9.53, 1.088, 0.05], [9.976, 5.214, 12.149], [0.017, 5.267, 2.927], [9.921, 11.916, 2.2], [10.526, 6.15, 9.214], [6.544, 8.007, 5.392], [7.356, 8.003, 0.883], [3.254, 2.379, 9.632], [6.276, 5.131, 0.726], [3.827, 2.853, 1.002], [10.958, 4.295, 10.59], [7.481, 6.05, 2.216], [10.198, 6.79, 3.485], [2.699, 10.532, 11.205], [9.738, 9.662, 2.934], [6.475, 1.368, 10.043], [7.18, 3.539, 2.914], [5.494, 2.251, 4.051], [1.535, 9.381, 4.832], [11.869, 5.854, 6.95], [2.641, 8.699, 10.381], [3.748, 10.011, 6.284], [0.787, 8.562, 12.521], [0.127, 11.63, 10.945], [5.113, 1.254, 12.124], [10.435, 3.215, 0.901], [2.453, 2.189, 7.325], [11.139, 9.49, 4.783], [7.904, 4.324, 5.107], [0.95, 12.409, 9.045], [5.231, 7.078, 9.148], [5.811, 11.848, 12.742], [6.404, 8.125, 2.917], [11.291, 7.683, 6.32], [0.122, 7.615, 3.638], [2.522, 4.379, 3.468], [11.314, 0.429, 1.127], [4.845, 2.878, 10.794], [7.544, 3.208, 0.013], [12.731, 10.934, 5.661], [1.634, 10.389, 7.585], [7.831, 3.564, 9.241], [2.238, 2.685, 12.078], [5.376, 2.573, 1.643], [12.427, 9.086, 7.466], [4.774, 8.93, 10.469], [9.918, 3.445, 9.201], [1.357, 10.96, 12.606]], "Si": [[4.117, 8.752, 0.657], [12.375, 3.882, 3.219], [3.151, 11.898, 10.886], [4.684, 7.599, 7.86], [6.364, 11.067, 9.42], [7.081, 0.931, 6.904], [0.363, 3.34, 5.347], [10.665, 11.856, 8.515], [12.232, 10.837, 9.925], [7.206, 0.402, 9.173], [2.456, 3.262, 0.621], [4.861, 7.839, 11.474], [3.457, 7.134, 3.91], [8.735, 5.928, 11.742], [4.469, 4.215, 5.788], [2.351, 5.535, 0.226], [6.512, 11.506, 3.703], [1.218, 11.778, 1.004], [0.879, 10.684, 4.566], [9.946, 1.346, 11.475], [0.098, 5.606, 12.439], [9.107, 7.165, 4.439], [9.583, 10.033, 7.507], [6.623, 4.266, 8.698], [4.217, 11.267, 3.193], [2.533, 1.311, 3.38], [3.958, 11.469, 6.549], [0.04, 7.738, 11.507], [10.245, 3.439, 2.363], [9.61, 9.756, 12.702], [10.419, 3.065, 7.865], [0.395, 8.116, 2.255], [12.221, 4.43, 7.195], [11.186, 0.206, 4.282], [2.358, 5.897, 9.197], [11.12, 9.18, 11.053], [9.46, 1.573, 3.543], [5.198, 5.592, 4.034], [4.208, 11.894, 8.85], [8.842, 5.292, 5.747], [6.679, 8.034, 6.878], [6.281, 2.363, 2.79], [2.067, 2.417, 8.746], [2.663, 12.18, 4.714], [12.345, 3.942, 10.962], [12.269, 1.641, 11.363], [6.231, 11.786, 6.001], [9.154, 12.488, 10.117], [4.629, 12.727, 12.501], [6.978, 4.516, 12.391], [7.597, 0.467, 2.616], [12.626, 1.133, 5.824], [7.062, 6.88, 3.378], [12.677, 0.791, 0.654], [9.131, 6.614, 9.511], [3.331, 12.696, 1.631], [2.571, 7.345, 1.75], [0.431, 0.945, 9.34], [3.704, 5.821, 11.104], [0.855, 2.324, 2.065], [5.391, 4.26, 10.717], [8.219, 10.464, 10.881], [7.276, 10.235, 7.42], [1.524, 7.978, 9.711], [10.432, 10.545, 1.951], [11.518, 1.051, 7.821], [12.79, 10.398, 2.419], [2.647, 3.354, 4.565], [1.93, 6.762, 5.616], [8.734, 7.698, 0.428], [3.406, 5.83, 7.131], [7.77, 6.063, 7.695], [9.393, 8.895, 9.549], [5.718, 2.807, 7.129], [0.774, 4.285, 9.055], [10.345, 8.68, 5.741], [0.64, 9.621, 8.38]]}}, "run_times": ["melt and quenches on learned NEPs in LAMMPS, and an anneal on PET-MAD-S 1.6, 6 runs (151 atoms): 4,436 to 7,321 s each on 4 vCPUs (AMD EPYC, Intel Xeon).", "r²SCAN+rVV10 relaxation in VASP, 6 runs (151 atoms): 380 to 1,554 s each on 16 vCPUs (AMD EPYC, Intel Xeon).", "r²SCAN response to a field in VASP, 4 runs (151 atoms): 523 to 1,270 s each on 16 vCPUs (AMD EPYC, Intel Xeon).", "r²SCAN+rVV10 force constants in VASP, 3 runs (151 atoms): 516 to 807 s each on 16 vCPUs (AMD EPYC).", "r²SCAN+rVV10 elastic constants in VASP, 6 runs (151 atoms): 769 to 1,863 s each on 16 vCPUs (AMD EPYC, Intel Xeon).", "HSE06 levels in VASP, 4 runs (151 atoms): 65 to 123 s each on 16 vCPUs (AMD EPYC, Intel Xeon).", "r²SCAN optical spectrum in VASP, 4 runs (151 atoms): 467 to 671 s each on 16 vCPUs (AMD EPYC).", "r²SCAN+rVV10 force constants in VASP, with no result: 685 s on 16 vCPUs (AMD EPYC)."]}